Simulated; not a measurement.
{"formula": "Zr4PtGa3", "space_group": "Pmm2", "property": "orbital make-up of the electronic states", "method": {"name": "r²SCAN, with Löwdin's projections of the states", "program": "our DFT code", "known_error": "In our tests on 61 crystals, our DFT code and VASP agreed within 0.05 eV on a centre and 1 point on a share nine times in ten, but another choice of orbitals often changes a share by 10 to 60% of itself, and typically moves a centre by 0.1 eV, or by 0.3 for an early metal's d and 0.7 for a metal's p."}, "notes": ["Our DFT code projects the states on free atoms' orbitals, made orthogonal by Löwdin's method, and our own script averages over energy, so counts and shares are approximate.", "A shell's centre is the mean energy of the middle 80% of its filled states, over all its element's atoms, and its marks are the means around their 10% and 90% points. Its count includes its share of the bonds, so a formally empty shell has one too.", "Energies are from the Fermi level, and states are counted down to −12 eV, or −17 for Zr 4d, Ga 4s and Ga 4p. A shell may have gaps between its marks, so its centre is a mean and needn't be a level. Weight in a distant band can pull a mark far out, and the centre too.", "Densities of states are of both spins, and are converged to about 5%, except beside narrow peaks and in dips. Those at the Fermi level are averaged over about 0.1 eV, so beside a steep edge they take in its tail.", "The rest of the states lies in shells that aren't named, such as most elements' outer s, or in no orbital, as between the atoms. Most metals' empty p shells aren't projected on, so their neighbours' counts and shares take in part of that weight.", "These states are calculated without spin–orbit coupling, which would split Pt 5d."], "structure": {"cell": {"a": 3.86, "b": 3.887, "c": 10.307}, "sites": [["Zr", "1a", 0, 0, 0], ["Zr", "1b", 0, 0.5, 0.2881], ["Zr", "1c", 0.5, 0, 0.4959], ["Zr", "1d", 0.5, 0.5, 0.7794], ["Pt", "1a", 0, 0, 0.7342], ["Ga", "1b", 0, 0.5, 0.5592], ["Ga", "1c", 0.5, 0, 0.2217], ["Ga", "1d", 0.5, 0.5, 0.0628]], "relaxed_in": "r²SCAN", "starting_structure": "a calculated one from the Alexandria database"}, "values": {"filled_shells": {"Zr 4d": {"electrons_per_atom": 3.0, "centre_eV": -1.86, "lower_mark_eV": -5.3, "upper_mark_eV": -0.3}, "Pt 5d": {"electrons_per_atom": 8.8, "centre_eV": -4.19, "lower_mark_eV": -5.0, "upper_mark_eV": -2.9}, "Ga 4s": {"electrons_per_atom": 1.1, "centre_eV": -6.68, "lower_mark_eV": -8.7, "upper_mark_eV": -3.1}, "Ga 4p": {"electrons_per_atom": 2.5, "centre_eV": -2.4, "lower_mark_eV": -6.0, "upper_mark_eV": -0.7}}, "states_at_the_fermi_level_per_eV_per_atom": 0.6, "mean_states_per_eV_per_atom_in_ranges_from_the_fermi_level": {"−1.5 to 0 eV": 0.83, "−0.3 to 0 eV": 0.61, "0 to 0.3 eV": 0.55, "0 to 1.5 eV": 0.57}, "shares_at_the_fermi_level_percent": {"Zr 4d": 74, "Ga 4p": 13, "Pt 5d": 5, "Ga 4s": 1, "the rest": 8}, "states_at_the_fermi_level_per_eV_per_atom_of_its_element": {"Zr 4d": 0.88, "Pt 5d": 0.24, "Ga 4s": 0.011, "Ga 4p": 0.2}}, "ground_state": {"method": "r²SCAN", "program": "our DFT code", "energy_above_hull_meV_per_atom": 47, "magnetic_order": "none"}, "notes_on_the_results": {"notes": ["Within 1.5 eV of the Fermi level the density of states, per eV and atom and averaged over about 0.1 eV, is highest (1.07) at −1.10 eV. It stays above half of that from −1.83 to +0.18 eV, which reaches beyond those 1.5 eV. Within 1.5 eV of the Fermi level it is lowest (0.35) at +1.25 eV."]}, "run_times": {"this_property": ["Our DFT code, r²SCAN single point with density of states (8 atoms, 324 k-points, 2,023-point k-mesh for the density of states): 37 s on 16 vCPUs (AMD EPYC)."]}}